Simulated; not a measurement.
{"formula": "SrRh2GaSn", "space_group": "P4/nmm", "property": "plasma frequency and Fermi velocity", "method": {"name": "r²SCAN", "program": "The DFT code and BoltzTraP2 26.3.1", "known_error": "In our tests on 28 metals, its plasma frequencies missed the measured ones by 13% in the median and were mostly too high, most of all in the magnets Fe and FeSn, at 1.7 and 2.6 times the measured."}, "notes": ["BoltzTraP2 interpolated the bands from 105 irreducible k-points. The sums over the Fermi surface are at 300 K, without spin–orbit coupling. The plasma frequency is Drude's, unscreened. All electrons are taken to have one mean free path λ, which isn't calculated. Correlations that make electrons heavier are left out."], "structure": {"origin_choice": 2, "cell": {"a": 4.47, "c": 10.32}, "sites": [["Sr", "2c", 0.25, 0.25, 0.2534], ["Rh", "2a", 0.75, 0.25, 0], ["Rh", "2c", 0.25, 0.25, 0.6066], ["Ga", "2b", 0.75, 0.25, 0.5], ["Sn", "2c", 0.25, 0.25, 0.8652]], "relaxed_in": "r²SCAN", "starting_structure": "a calculated one from the Open Quantum Materials Database"}, "values": {"plasma_frequency_eV": 3.75, "rms_fermi_velocity_1e5_m_per_s": 4.94, "resistivity_times_mean_free_path_1e-16_ohm_m2": 18.0, "lowest_plasma_frequency_eV": 3.09, "highest_plasma_frequency_eV": 4.04, "resistivity_times_mean_free_path_along_best_axis_1e-16_ohm_m2": 15.4, "resistivity_times_mean_free_path_along_worst_axis_1e-16_ohm_m2": 27.5}, "ground_state": {"method": "r²SCAN", "program": "dft", "energy_above_hull_meV_per_atom": 19, "magnetic_order": "none"}, "notes_on_the_results": {"notes": ["The plasma frequency is 4.04 eV in the ab plane and 3.09 along c, with a root mean square of 3.75. On their own k-mesh, these sums have 0.45 states per eV and atom at the Fermi level.", "The resistivity times λ is 15.4 × 10⁻¹⁶ Ω m² in the ab plane and 27.5 along c, with a harmonic mean of 18.0."]}, "run_times": {"this_property": ["r²SCAN single point with band energies (10 atoms, 256 k-points, bands at 50 k-points): 24 s on 4 vCPUs (AMD EPYC).", "r²SCAN single point with band energies, 2 runs (10 atoms, 256 k-points): 7 s (bands at 105 k-points) and 16 s (bands at 320 k-points) on 16 vCPUs (AMD EPYC).", "BoltzTraP2, band interpolation and Boltzmann transport, 2 runs (10 atoms, 11 bands): 3 s (50 irreducible k-points) and 4 s (105 irreducible k-points) on 4 vCPUs (Intel Xeon).", "Together these used 8.2 vCPU-minutes."]}}